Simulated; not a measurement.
{"formula": "BaIr4Sn6", "space_group": "I-42m", "property": "relaxed structure and formation energy", "method": {"name": "r²SCAN", "program": "our DFT code", "known_error": "On alloys and other crystals with few anions or none in our tests, it missed measured formation enthalpies by 0.05 eV per atom and volumes by 1.5% on average. Its competing phases and elements may have used any of our builds. Put on one zero, their energies agreed within 0.13 meV per atom in nine of ten, but about one magnetic run in fifty ended in another state."}, "notes": ["A learned potential took the relaxation's first steps, and DFT finished it. No distortion of lower symmetry was looked for, except any that an order of spins or orbitals brings, so the crystal may be unstable against one.", "The values with spin–orbit coupling rest on a further run, with no atom moved. All the others leave it out. In our tests on six compounds, our DFT code and VASP differed by 0.01 eV per atom on average in the coupling's effect on the formation energy.", "The hull is built from a list of measured and predicted phases of these elements, in the same method. Most of those were relaxed by a learned potential and then loosely by DFT, which in a few left the potential's cell as it was.", "In our tests the cohesive energies of 22 transition metals missed by 0.4 eV per atom on average, and a compound carries its elements' errors in proportion.", "The states at the Fermi level are averaged over about 0.1 eV.", "A label such as Sn1 counts that element's sites, in the structure's order.", "The formation energy is relative to bcc Ba, fcc Ir and grey Sn.", "Our list of phases has no other structure of this formula, so none was compared.", "r²SCAN puts grey tin, the reference for Sn, about 0.1 eV per atom too far below white tin, the metal (against the real difference in Mehl et al., arXiv:2010.07168). So a metal's formation energy can be about 0.1 eV too high for each Sn atom, as our fit to measured intermetallics also finds, with a wide scatter. That changes its energy above the hull only where elemental Sn is a competing phase."], "structure": {"cell": {"a": 7.116, "c": 9.68}, "sites": [["Ba", "2a", 0, 0, 0], ["Ir", "8i", 0.1756, 0.1756, 0.4165], ["Sn", "4c", 0, 0.5, 0], ["Sn", "8i", 0.1729, 0.1729, 0.6976]], "relaxed_in": "r²SCAN", "before_relaxation": {"source": "a calculated one from the Open Quantum Materials Database", "space_group": "I-42m", "cell": {"a": 7.164, "c": 9.763}, "sites": [["Ba", "2a", 0, 0, 0], ["Ir", "8i", 0.1745, 0.1745, 0.4169], ["Sn", "4c", 0, 0.5, 0], ["Sn", "8i", 0.1739, 0.1739, 0.6986]]}}, "values": {"formation_energy_eV_per_atom": -0.419, "energy_above_hull_meV_per_atom": 0, "cohesive_energy_eV_per_atom": 4.97, "band_gap_eV": 0.0, "states_at_fermi_level_per_eV_per_atom": 0.21, "unenhanced_sommerfeld_coefficient_mJ_per_K2_per_mol_of_atoms": 0.49, "density_g_per_cm3": 10.97, "volume_Å3_per_atom": 22.28, "magnetic_order": "none", "formation_energy_with_spin_orbit_eV_per_atom": -0.402, "band_gap_with_spin_orbit_eV": 0.0, "states_at_fermi_level_with_spin_orbit_per_eV_per_atom": 0.2, "dimensions_of_bonding": 3, "is_polar": false, "nearest_neighbours_Å": {"Ir–Sn": 2.61, "Ba–Ir": 3.36}, "neighbours": {"Ba": "4 Ir at 3.36 Å and 12 Sn (4 at 3.41, 4 at 3.56 and 4 at 3.81 Å)", "Ir": "6 Sn (1 at 2.61, 3 at 2.72 and 2 at 2.75 Å), 2 Ir at 2.98 Å and 1 Ba at 3.36 Å", "Sn1": "4 Ir at 2.75 Å, 4 Sn at 3.25 Å and 2 Ba at 3.56 Å", "Sn2": "4 Ir (1 at 2.61 and 3 at 2.72 Å), 3 Sn (2 at 3.25 and 1 at 3.48 Å) and 2 Ba at 3.41 and 3.81 Å"}, "lowest_mixture_of_other_formulas": [{"formula": "Ba2Ir4Sn5", "space_group": "Cmcm", "share_of_atoms": 0.5, "formation_energy_eV_per_atom": -0.516, "structure_is_by_analogy": true}, {"formula": "IrSn2", "space_group": "Fm-3m", "share_of_atoms": 0.409, "formation_energy_eV_per_atom": -0.298, "structure_is_from": "the Materials Project"}, {"formula": "IrSn", "space_group": "P6_3/mmc", "share_of_atoms": 0.091, "formation_energy_eV_per_atom": -0.253, "structure_is_from": "the Materials Project"}], "energy_above_that_mixture_meV_per_atom": -16}, "notes_on_the_results": {"notes": ["The relaxed crystal is itself among the listed phases, one from OQMD.", "No lower state came from starting with parallel spins."]}, "run_times": {"relaxation_and_ground_state": ["The learned potential PET-MAD, first guess at the structure, which DFT may not use (11 atoms): 13 s on 4 vCPUs (AMD EPYC).", "Our DFT code, r²SCAN single point, 5 runs (11 atoms): from 11 s (5×5×5 k-mesh, light settings) to 28 s (7×7×7 k-mesh) on 4 vCPUs (AMD EPYC), summing to 1.7 min.", "Our DFT code, r²SCAN relaxation (11 atoms, 192 k-points, 5 steps): 12 s on 16 vCPUs (AMD EPYC).", "Our DFT code, r²SCAN single point with band energies (11 atoms, 192 k-points, bands at 106 k-points): 17 s on 16 vCPUs (AMD EPYC).", "Our DFT code, r²SCAN single point with density of states (11 atoms, 75 k-points, 600-point k-mesh for the density of states): 28 s on 4 vCPUs (AMD EPYC).", "Our DFT code, r²SCAN+SOC single point with density of states (11 atoms, 75 k-points, 600-point k-mesh for the density of states): 42 s on 16 vCPUs (Intel Xeon).", "Together these used 29 vCPU-minutes."]}}